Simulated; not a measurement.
{"formula": "Ca2SnBi6", "space_group": "C2/m", "property": "electric field gradients and quadrupole couplings", "method": {"name": "r²SCAN+rVV10", "program": "dft", "known_error": "In our tests on 74 crystals, 83 quadrupole couplings of various elements lay typically 10% from the measured ones, and within 25% four times in five, though small ones can be far off."}, "notes": ["The gradients are for atoms at rest. Vzz is the tensor's principal value of largest size. A coupling is the size of eQVzz/h, for the isotope's tabulated quadrupole moment Q (Stone, IAEA, INDC(NDS)-0833, 2021, and for Bi arXiv:2503.19488). A site's number counts its element's sites in the structure's order. The gradients are calculated with harder PAW data than usual, which can change the gradients at elements other than Bi by about a tenth.", "Spin–orbit coupling is left out, which can move the gradients at and beside Sn and Bi. In our tests it moved some heavy elements' by next to nothing, and Bi's in Bi₂Se₃ by over half."], "caution": "Some of these results are doubtful; see the notes after them.", "values": {"sites": {"Ca": {"Vzz_1e21_V_per_m2": -0.48, "asymmetry": 0.61, "isotope": "43Ca", "quadrupole_coupling_size_MHz": 0.473, "highest_NQR_line_MHz": 0.097}, "Sn": {"Vzz_1e21_V_per_m2": 16.9, "asymmetry": 0.94}, "Bi1": {"Vzz_1e21_V_per_m2": 37.0, "asymmetry": 0.16, "Vzz_axis": "towards a neighbouring Bi", "isotope": "209Bi", "quadrupole_coupling_size_MHz": 378, "highest_NQR_line_MHz": 62.8}, "Bi2": {"Vzz_1e21_V_per_m2": -24.2, "asymmetry": 0.37, "Vzz_axis": "along a", "isotope": "209Bi", "quadrupole_coupling_size_MHz": 247, "highest_NQR_line_MHz": 40.8}, "Bi3": {"Vzz_1e21_V_per_m2": -39.5, "asymmetry": 0.01, "Vzz_axis": "at 79° to its shortest bond (to Bi)", "isotope": "209Bi", "quadrupole_coupling_size_MHz": 404, "highest_NQR_line_MHz": 67.3}}}, "structure": {"cell": {"a": 16.894, "b": 4.337, "c": 8.698, "beta": 119.29}, "sites": [["Ca", "4i", 0.4402, 0, 0.6679], ["Sn", "2a", 0, 0, 0], ["Bi", "4i", 0.0955, 0, 0.6514], ["Bi", "4i", 0.2136, 0, 0.3167], ["Bi", "4i", 0.3458, 0, 0.9832]], "relaxed_in": "r²SCAN+rVV10", "starting_structure": "a calculated one from the Alexandria database"}, "ground_state": {"method": "r²SCAN+rVV10", "program": "dft", "energy_above_hull_meV_per_atom": 103, "magnetic_order": "none"}, "notes_on_the_results": {"notes": ["By Löwdin's projections, Bi1's p orbital along the axis of Vzz holds 0.97 electrons, and the two across it 1.21 each on average; Bi2's p orbital along the axis of Vzz holds 1.19 electrons, and the two across it 1.04 each on average; Bi3's p orbital along the axis of Vzz holds 1.16 electrons, and the two across it 0.96 each on average. These counts move charge from anions to cations, so they compare only between sites with like neighbours, and to about 0.03 electron. In our tests such counts followed large changes of a gradient, but not always those of about 10%.", "At Ca and Sn, a coarser mesh of k-points may change the gradient by up to a quarter, or by 0.04 × 10²¹ V/m² where it is small.", "Where the asymmetry is near 1, Vzz's sign and axis say little."]}, "run_times": {"this_property": ["r²SCAN+rVV10 single point with electric field gradients, 2 runs (9 atoms, 800 eV cutoff): 71 s (1,600 k-points) and 82 s (768 k-points) on 16 vCPUs (AMD EPYC).", "r²SCAN+rVV10 single point (9 atoms, 384 k-points): 19 s on 16 vCPUs (AMD EPYC).", "Together these used 46 vCPU-minutes."]}}